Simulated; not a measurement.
{"formula": "CaZnCl4", "space_group": "I4_1/a", "property": "band gap", "method": {"name": "HSE06, without phonons or spin–orbit coupling, but for the values that name the coupling", "program": "dft"}, "caution": "The crystal's structure or ground state is in some doubt; see the notes after the results.", "values": {"band_gap_eV": 5.96, "gap_type": "direct", "valence_top_at": "Γ", "conduction_bottom_at": "Γ", "least_direct_gap_eV": 5.96, "band_gap_with_spin_orbit_eV": 5.93}, "structure": {"origin_choice": 2, "cell": {"a": 6.347, "c": 13.93}, "sites": [["Ca", "4a", 0, 0.25, 0.125], ["Zn", "4b", 0, 0.25, 0.625], ["Cl", "16f", 0.1661, 0.0157, 0.2938]], "relaxed_in": "r²SCAN", "starting_structure": "a calculated one from the Alexandria database"}, "ground_state": {"method": "r²SCAN", "program": "dft", "energy_above_hull_meV_per_atom": 14, "band_gap_eV": 5.16, "magnetic_order": "none"}, "notes_on_the_results": {"notes": ["The gap with spin–orbit coupling is HSE06's, less the 0.03 eV that the coupling takes from the gap in r²SCAN on this structure.", "The remaining notes are on the crystal's structure and ground state.", "Learned potentials relaxed some other structures of this formula and put them higher, and DFT didn't calculate them, so one may still be lower."], "on_the_method": {"known_error": "In our tests on ten ionic halides to which it gave 4 to 6 eV, HSE06 was 1.1 to 2.6 eV narrower than the measured band gap."}}, "run_times": {"this_property": ["HSE06 single point with band energies (12 atoms, 3×3×3 k-mesh, bands at 6 k-points): 21 s on 16 vCPUs (Intel Xeon).", "r²SCAN+SOC single point with band energies (12 atoms, 32 k-points, with a search for the band edges over many further k-points): 11 s on 16 vCPUs (Intel Xeon).", "Together these used 8.5 vCPU-minutes.", "Of these, the runs added for a study of the band edges with spin–orbit coupling (methods run: r²SCAN+SOC) used 2.9 vCPU-minutes.", "A calculation may also rest on runs that weren't added for it."]}}